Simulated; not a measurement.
{"formula": "In2O(TeO3)2", "space_group": "C2/c", "property": "electric field gradients and quadrupole couplings", "method": {"name": "r²SCAN", "program": "dft", "known_error": "In our tests on 74 crystals, 83 quadrupole couplings of various elements lay typically 10% from the measured ones, and within 25% four times in five, though small ones can be far off."}, "notes": ["The gradients are for atoms at rest. Vzz is the tensor's principal value of largest size. A coupling is the size of eQVzz/h, for the isotope's tabulated quadrupole moment Q (Stone, IAEA, INDC(NDS)-0833, 2021). A site's number counts its element's sites in the structure's order.", "Spin–orbit coupling is left out, which can move the gradients at and beside In and Te. In our tests it moved some heavy elements' by next to nothing, and Bi's in Bi₂Se₃ by over half.", "The remaining notes are on the crystal's structure and ground state.", "The gap in r²SCAN is typically 20 to 30% too narrow, by our tests."], "caution": "Some of these results are doubtful; see the notes after them.", "values": {"sites": {"In": {"Vzz_1e21_V_per_m2": 8.94, "asymmetry": 0.26, "Vzz_axis": "at 75° to its shortest bond (to O)", "isotope": "115In", "quadrupole_coupling_size_MHz": 167, "highest_NQR_line_MHz": 27.7}, "Te": {"Vzz_1e21_V_per_m2": -48.2, "asymmetry": 0.19}, "O1": {"Vzz_1e21_V_per_m2": -2.42, "asymmetry": 0.81, "isotope": "17O", "quadrupole_coupling_size_MHz": 1.5, "highest_NQR_line_MHz": 0.409}, "O2": {"Vzz_1e21_V_per_m2": -9.25, "asymmetry": 0.87, "isotope": "17O", "quadrupole_coupling_size_MHz": 5.72, "highest_NQR_line_MHz": 1.55}, "O3": {"Vzz_1e21_V_per_m2": 11.3, "asymmetry": 0.24, "isotope": "17O", "quadrupole_coupling_size_MHz": 6.96, "highest_NQR_line_MHz": 2.07}, "O4": {"Vzz_1e21_V_per_m2": 9.82, "asymmetry": 0.88, "isotope": "17O", "quadrupole_coupling_size_MHz": 6.08, "highest_NQR_line_MHz": 1.64}}}, "structure": {"cell": {"a": 9.394, "b": 8.201, "c": 9.957, "beta": 115.02}, "sites": [["In", "8f", 0.1326, 0.0752, 0.441], ["Te", "8f", 0.214, 0.2536, 0.8015], ["O", "4e", 0, 0.9272, 0.25], ["O", "8f", 0.0991, 0.1209, 0.0789], ["O", "8f", 0.1913, 0.4264, 0.0791], ["O", "8f", 0.2237, 0.2874, 0.3573]], "relaxed_in": "r²SCAN", "starting_structure": "a calculated one from the Alexandria database"}, "ground_state": {"method": "r²SCAN", "program": "dft", "energy_above_hull_meV_per_atom": 96, "magnetic_order": "none"}, "notes_on_the_results": {"notes": ["By Löwdin's projections, In's p orbital along the axis of Vzz holds 0.38 electrons, and the two across it 0.40 each on average. These counts move charge from anions to cations, so they compare only between sites with like neighbours, and to about 0.03 electron. In our tests an imbalance of under 0.2 electron followed the gradient poorly.", "Where the asymmetry is near 1, Vzz's sign and axis say little."]}, "run_times": {"this_property": ["r²SCAN single point with electric field gradients (22 atoms, 120 k-points): 14 s on 16 vCPUs (AMD EPYC).", "r²SCAN single point (22 atoms, 120 k-points): 19 s on 16 vCPUs (AMD EPYC).", "Together these used 8.8 vCPU-minutes."]}}